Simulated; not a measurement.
{"formula": "Ba2FeO3F", "space_group": "P4/nmm", "property": "lattice thermal conductivity", "of": {"temperature_K": 600}, "method": {"name": "the phonons' Boltzmann equation with three-phonon, four-phonon and isotope scattering but none by spins, and wave-like tunnelling between branches, on forces from r²SCAN+U", "program": "The DFT code, phono3py 4.13 and FourPhonon 1.3, with our own scripts for the force constants", "known_error": "In our test of r²SCAN near 300 K on 7 crystals with such strongly damped phonons, it was typically a factor of 1.4 from the measured value, and mostly too low. None of those was a metal or a magnet, or held hydrogen."}, "notes": ["The crystal is taken as perfectly ordered, and any mixing of its elements on one kind of site, as in a solid solution, would usually lower the conductivity, and greatly if their masses differ widely.", "The conductivity is a mean over directions, for the perfect lattice as it is at 0 K, whether or not that survives to this temperature.", "The force constants were fitted to the forces in 38 randomly displaced supercells, with Born charges found by perturbation theory with PBEsol+U, on the crystal as relaxed in that, with a U of 3.5 eV on Fe.", "The strongest bonds set the cubic forces' share, which says little of a loosely held atom.", "The carriers' medians are weighted by the heat that each mode carries, and that of the free path needn't be the product of the other two. These medians follow whichever modes still carry the heat, so more scattering can raise them.", "The carriers' speed along a direction is only its part that way, and the figures that name no direction are of the mean.", "Branches are counted from the lowest at each wavevector.", "The phonons' mesh has 507 wavevectors, and a listed mode's share of the heat is that of all its equivalent wavevectors together. The modes nearest Γ also stand for the longer waves that the mesh misses, so their shares, and those of the lowest frequencies, depend on the mesh.", "Tunnelling between branches is in the conductivity, and is left out of the shares of the heat and of the medians.", "An element's sites are numbered in the order in which the structure lists them.", "The heat capacity and the diffusivity too are the vibrations' alone.", "Wavevectors q are in the reciprocal axes of the conventional cell.", "The remaining notes are on the crystal's structure and ground state.", "In our tests on oxides, the gap in r²SCAN with a U missed measured ones by 0.5 eV on average, and was about as often too wide as too narrow.", "r²SCAN+U can choose the wrong magnetic order, or give one to a crystal that really has none."], "caution": "Some of these results are doubtful; see the notes after them.", "values": {"conductivity_W_per_m_K": 2.1, "conductivity_by_axis_W_per_m_K": {"a": 2.6, "b": 2.6, "c": 1.2}, "isotopically_pure_conductivity_W_per_m_K": 2.1, "conductivity_in_100_nm_grains_W_per_m_K": 1.8, "conductivity_by_axis_within_one_100_nm_grain_W_per_m_K": {"a": 2.3, "b": 2.3, "c": 0.93}, "frequency_below_which_heat_is_carried_in_100_nm_grains_cm-1": {"50%": 67, "90%": 340}, "percent_of_heat_by_the_lowest_three_branches_in_100_nm_grains": 48, "lattice_thermal_diffusivity_mm2_per_s": 0.86, "isochoric_heat_capacity_MJ_per_m3_K": 2.51, "heat_carriers": {"median_free_path_nm": 10, "median_speed_km_per_s": 2.3, "median_lifetime_ps": 3.7, "percent_of_heat_capacity_that_carries_half_the_heat": 1.2}, "heat_carriers_along_the_best_direction": {"median_speed_km_per_s": 2.1, "median_lifetime_ps": 3.4, "percent_of_heat_capacity_that_carries_half_the_heat": 0.95}, "heat_carriers_along_the_worst_direction": {"median_speed_km_per_s": 2.0, "median_lifetime_ps": 10, "percent_of_heat_capacity_that_carries_half_the_heat": 0.13}, "frequency_below_which_heat_is_carried_cm-1": {"50%": 58, "90%": 316}, "percent_of_heat_by_frequency_cm-1": {"0 to 50": 43, "50 to 100": 32, "100 to 150": 6, "150 to 200": 1, "200 to 250": 4, "250 to 300": 3, "300 to 350": 3, "350 to 400": 4, "over 400": 4}, "percent_of_heat_by_branch": {"1": 24, "2": 19, "3": 11, "4": 7, "5": 10, "6": 2, "7 to 42": 27}, "modes_that_carry_the_most_heat": [{"branch": 3, "at": "q = (1/13, 0, 0)", "equivalent_wavevectors": 4, "frequency_cm-1": 33, "speed_km_per_s": 5.0, "lifetime_ps": 13, "percent_of_heat": 4.5}, {"branch": 1, "at": "q = (1/13, 0, 0)", "equivalent_wavevectors": 4, "frequency_cm-1": 16, "speed_km_per_s": 2.6, "lifetime_ps": 49, "percent_of_heat": 4.4}, {"branch": 5, "at": "q = (1/13, 0, 1/3)", "equivalent_wavevectors": 8, "frequency_cm-1": 49, "speed_km_per_s": 3.6, "lifetime_ps": 7.9, "percent_of_heat": 3.0}, {"branch": 2, "at": "q = (1/13, 0, 1/3)", "equivalent_wavevectors": 8, "frequency_cm-1": 29, "speed_km_per_s": 3.0, "lifetime_ps": 11, "percent_of_heat": 2.9}, {"branch": 2, "at": "q = (1/13, 0, 0)", "equivalent_wavevectors": 4, "frequency_cm-1": 23, "speed_km_per_s": 3.4, "lifetime_ps": 17, "percent_of_heat": 2.8}, {"branch": 1, "at": "q = (1/13, 0, 1/3)", "equivalent_wavevectors": 8, "frequency_cm-1": 27, "speed_km_per_s": 2.5, "lifetime_ps": 12, "percent_of_heat": 2.2}, {"branch": 5, "at": "q = (0, 0, 1/3)", "equivalent_wavevectors": 2, "frequency_cm-1": 36, "speed_km_per_s": 4.4, "lifetime_ps": 10, "percent_of_heat": 2.0}, {"branch": 1, "at": "q = (0, 0, 1/3)", "equivalent_wavevectors": 2, "frequency_cm-1": 18, "speed_km_per_s": 2.0, "lifetime_ps": 46, "percent_of_heat": 1.8}], "heat_capacity_weighted_anharmonic_linewidth_percent_of_frequency": 7.9, "that_linewidth_without_four_phonon_scattering_percent": 4.7, "cubic_forces_at_classical_thermal_displacements_percent_of_harmonic": 25, "four_phonon_percent_of_heat_carrying_phonons_scattering": 12, "tunnelling_percent_of_conductivity": 18}, "structure": {"origin_choice": 2, "cell": {"a": 3.977, "c": 14.068}, "sites": [["Ba", "2c", 0.25, 0.25, 0.1044], ["Ba", "2c", 0.25, 0.25, 0.3773], ["Fe", "2c", 0.25, 0.25, 0.7738], ["O", "2c", 0.25, 0.25, 0.9098], ["O", "4f", 0.75, 0.25, 0.25], ["F", "2c", 0.25, 0.25, 0.572]], "relaxed_in": "r²SCAN+U (U = 2.5 eV on Fe)", "starting_structure": "a calculated one from the Open Quantum Materials Database"}, "ground_state": {"method": "r²SCAN+U", "program": "dft", "energy_above_hull_meV_per_atom": 0, "magnetic_order": "antiferromagnetic"}, "notes_on_the_results": {"notes": ["The forces are those of the antiferromagnetic state that was calculated, at 0 K. Its spins then have less symmetry than the crystal, so the fit averages the force constants over their domains, and misses the harmonic forces by 1.1%. Heat that the spins carry is left out, and so is their scattering of phonons. That scattering would lower the lattice's part, above all where the spins are disordered. In our test at 300 K, MnF₂, MnO and MnTe, and NiO and Fe₂O₃ with a U, came out at 0.7 to 1.4 times their measured conductivities, but Cr₂O₃ at 3.4 times.", "The conductivity would be 13% higher without four-phonon scattering, and unchanged in the relaxation-time approximation.", "Our own correction for the longest sound waves, which phono3py's mesh samples poorly, gives 11% of the conductivity.", "The grains' walls are taken to scatter every phonon. The conductivity in grains includes 0.39 W/(m K) of tunnelling, which was calculated again with the walls' scattering added to the modes' widths. The values by axis within one grain include tunnelling.", "Tunnelling isn't calculated again for the mean values without four-phonon scattering and with one isotope of each element, but is held at 0.39 W/(m K).", "By the fitted force constants, the lowest optical mode at Γ is 43 cm⁻¹, moving the atoms mostly perpendicular to c, with 70% of its kinetic energy on Ba (43% on Ba2 and 28% on Ba1), 15% on Fe and 12% on O; and the lowest mode of the waves that double the cell, at Z, is 23 cm⁻¹, moving the atoms mostly perpendicular to c, with 70% of its kinetic energy on Ba (43% on Ba1 and 27% on Ba2), 15% on Fe and 13% on O. Under 40 cm⁻¹ the fit can be off by tens of cm⁻¹, and can hide a weak instability. A mode can be low because its atoms are heavy, so these shares needn't show which atom is held most loosely.", "At 600 K its phonons are strongly damped. Heat then also shifts their frequencies, which is left out, and can change the value by a third or more.", "A separate calculation of its harmonic spectrum, by frozen waves, found no imaginary mode at its own wavevectors."]}, "run_times": {"this_property": ["Drawing of randomly displaced supercells: 2 s on 4 vCPUs (AMD EPYC).", "r²SCAN+U single point, 42 runs (spin-polarised): from 12 s (84 atoms, 2 k-points) to 1.7 min (140 atoms, 6 k-points) on 16 vCPUs, summing to 27 min.", "PBEsol+U single point (28 atoms, 32 k-points, spin-polarised): 19 s on 4 vCPUs (AMD EPYC).", "PBEsol+U single point (28 atoms, 100 k-points, spin-polarised): 16 s on 16 vCPUs (AMD EPYC).", "PBEsol+U relaxation (28 atoms, 32 k-points, spin-polarised, 7 steps): 27 s on 16 vCPUs (AMD EPYC).", "PBEsol+U single point with band energies, 2 runs (28 atoms, 100 k-points, spin-polarised): 32 s (bands at 34 k-points) and 37 s (bands at 62 k-points) on 16 vCPUs (AMD EPYC).", "PBEsol+U DFPT permittivity and Born charges with their ground state (28 atoms, 32 k-points, further k-points of its own for the field's response, spin-polarised): 54 s on 16 vCPUs (AMD EPYC).", "phono3py and FourPhonon, phonon Boltzmann transport with three-phonon scattering and randomly sampled four-phonon processes, after a fit of force constants to given forces (14 atoms, 507 three-phonon q-points): 2.8 min on 16 vCPUs (AMD EPYC).", "Together these used 8.7 vCPU-hours."]}}